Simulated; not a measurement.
{"step": "Mo((CH3)3CN)2(N(CH3)2)2* → Mo((CH3)3CN)2(CH3NCH2)(N(CH3)2)* + H*", "covered_by": "Si*, 26 in the cell, or 15.7 a nm²", "face": "tetragonal MoSi₂(112)", "about": "Part of a network of reactions for the thermal atomic layer deposition of MoSi2 on itself. The slab was cut from the crystal at rev-vdW-DF2's lattice (a = 3.215, c = 7.867 Å), and is 8.3 Å thick, with its lowest 57% of atoms held and Si outermost. In rev-vdW-DF2 it had the lowest surface energy of 19 endings of 9 low-index faces that aren't polar, each in its smallest cell, at chemical potentials midway between those of the film's equilibria with its two neighbouring solids. In rev-vdW-DF2's tests of this slab with Cl, CO and an adatom, a finer k-mesh than the energies' moved an energy of adsorption by up to 0.02 eV (1.8%), a wider cell (where the site was the same) by 0.03 eV (2.3%), and more held layers by 0.09 eV (7.4%), where the percentages are of those energies' mean size. Its outer atoms shift off their symmetric places, in patterns that lie within 0.02 eV a cell of one another. The film is taken to be this form of the crystal, though it may grow in another, or be amorphous.", "method": "Plane-wave PAW DFT in our DFT code. rev-vdW-DF2 made the structures and vibrations, from starts that learned potentials proposed, and r²SCAN+rVV10, optB88-vdW and RPBE are single points on those structures. optB88-vdW is close kin to rev-vdW-DF2, so their agreement shows little. RPBE has no dispersion, so it binds large fragments too weakly, to the slab and to each other. A star marks what is adsorbed. Energies are electronic, with no zero-point energy unless they say so. PET-MAD ran with D3 dispersion. The slab is Mo32Si80, with its lowest 64 atoms held, in a cell of 1.65 nm² by 32.5 Å, with a dipole correction. Its k-mesh is 2×2 shifted for structures and 2×2 shifted for energies, which are extrapolated from a Gaussian smearing of 0.2 eV. Each energy had a search for lower electronic states. rev-vdW-DF2's also tested for a magnet, and the other methods have spin only where it found one. In a bond or a structure the slab's atoms are marked (s) and the layer's (l), and z is from the slab's highest atom under the layer alone. Atoms count as bonded within 1.22 times the sum of their covalent radii plus 0.1 Å, and hollows of different stacking aren't told apart. Wavenumbers are with the slab held still, so by the reduced mass the stretch of a bond to one of its atoms is too low, by up to about half where that atom is much the lighter. The layer is held still too, so the stretch of a heavy atom's bond to one of its light atoms can be several times too low. The layer serves as the surface. Its atoms stay near their places in the lowest arrangement found in which all touch the slab, and none of the slab's moves by over about 1.8 Å. Each energy is taken against that layer alone. Whatever the equation names is added to the whole layer. Whether such a layer would form, or last at a process's temperature, isn't tested here. Each reactant and product is at its lowest found, in a cell of its own with the whole layer.", "the_layer_alone_in_rev-vdW-DF2": {"copies_by_their_bonds": {"Si to 1 Si": 10, "Si to 1 Mo and 2 Si": 4, "Si to 1 Mo and 3 Si": 4, "Si to 1 Mo and 4 Si": 2, "Si to 2 Si": 2, "Si to 1 Mo and 1 Si": 2, "Si to 4 Si": 1, "Si to 3 Si": 1}, "contacts_of_bonding_length_between_copies": {"Si–Si": 41}, "it_rebuilds_the_face": "It moves atoms of the slab by up to about 1.4 Å."}, "search": "The learned potential PET-MAD began 18 scans and 40 guesses with the bonds half made, and refined the lowest. DFT tried 2 of its lowest paths, and a lower one may exist. Moves between sites are taken to be faster than the step.", "known_errors": ["Against 15 barriers of small molecules on Ru, Rh, Ir and NiAl, derived from measurements (three are those of functionals that match molecular beams, one of them RPBE), the mean absolute error was 0.41 eV (46% of the mean size) in rev-vdW-DF2, 0.50 (55%) in r²SCAN+rVV10, 0.35 (39%) in optB88-vdW and 0.16 (18%) in RPBE. On average rev-vdW-DF2 put the 7 from the gas 0.56 eV (77%) too low, the 5 splittings on the surface 0.29 eV (31%) too low and the 3 recombinations 0.28 eV (22%) too high. In rev-vdW-DF2, 29 differences between them of over 0.2 eV (0.87 on average) were 58% off, and 86% had the right sign. So rev-vdW-DF2 missed our pass mark (0.2 eV and 25%, with differences under 50% off and 85% right in sign). RPBE met it. Trends between faces are barely tested. No measured case had a halogen, a precursor or a large ligand, or was on Mo or a silicide.", "In all 26 whole reactions that were checked against tabulated enthalpies (of metal halides, carbonyls and RuO₄), all four methods put the way from the gaseous precursor to the film too far uphill, by a mean 1.6 to 1.9 eV a molecule (47% to 57% of the mean size). Their spread doesn't show this error, and how it's shared among the steps is unknown.", "That check is of clean faces. Among spectators only two values were checked, water's binding among O on Ru and CO's barrier to burning among O on Rh (with 0.44 of a layer, against the measured 0.5), and the mean absolute error was 0.18 eV (20% of the mean size) in rev-vdW-DF2, 0.33 (37%) in r²SCAN+rVV10, 0.18 (21%) in optB88-vdW and 0.27 (30%) in RPBE. These are too few for a pass.", "A lower arrangement may exist. A fragment that is no step's reactant has seldom had such a start.", "Of 161 random states and tops on covered faces, a search twice as long from another seed found one lower by over 0.1 eV for 29 (18%), by 1.12 eV at most, and only a higher one for 25. It found one for 1 of the 2 that had none.", "In 14 random cases with no spin in the narrower cells, VASP's r²SCAN+rVV10 gave the saddles' heights over their two ends within 0.008 eV of this program's on average (1.0% of their mean size), and 0.04 eV at worst."], "outcome": "The top is a saddle that was converged on DFT's forces, with a negative curvature along its mode. DFT relaxations from its two sides gave the structures before and after it. Those could stop at 0.05 eV/Å, so either may be a shelf and no true minimum.", "top_above_the_reactants_eV": {"covered": {"rev-vdW-DF2": 1.28, "r²SCAN+rVV10": 1.56, "optB88-vdW": 1.38, "RPBE": 1.47, "range": "0.28 eV, 20% of their mean size (0.28 eV without RPBE)"}, "clean": {"rev-vdW-DF2": 1.36, "r²SCAN+rVV10": 1.47, "optB88-vdW": 1.39, "RPBE": 2.11}}, "top_above_the_free_molecule_eV": {"covered": {"r²SCAN+rVV10": -1.78, "optB88-vdW": -1.99, "RPBE": 1.1, "signs": "differ, but only by RPBE's"}, "clean": {"rev-vdW-DF2": -1.72, "r²SCAN+rVV10": -1.99, "optB88-vdW": -1.86, "RPBE": 2.05}}, "rise_of_the_top_from_the_clean_face_eV": {"r²SCAN+rVV10": 0.21, "optB88-vdW": -0.13, "RPBE": -0.96, "signs": "differ"}, "rates": {"about": "By transition-state theory, at kT/h over the highest in free energy of the top and the two sides, with no tunnelling, diffusion or count of equivalent paths. Where two fragments meet, a constant is per site, and is to be multiplied by both coverages. The adsorbate's atoms vibrate harmonically on a rigid slab, with imaginary modes and those under 50 cm⁻¹ raised to that, which understates the entropy of what is loosely bound. They leave out the layer's own vibrations and the entropy of its arrangements. The products apart have no energy here, so no rise to them is counted.", "°C": [200, 300, 400], "forward": {"rev-vdW-DF2_zero_point_change_to_the_top_eV": -0.18, "rev-vdW-DF2_prefactor_over_the_top_at_300_°C_per_s": "6.4e+12", "log10_rate_constant_per_s": {"rev-vdW-DF2": [1.0, 3.1, 4.6], "r²SCAN+rVV10": [-2.0, 0.7, 2.5], "optB88-vdW": [-0.1, 2.2, 3.9], "RPBE": [-1.0, 1.5, 3.2], "range": [3.0, 2.4, 2.1], "range_without_RPBE": [3.0, 2.4, 2.1]}}, "from_the_gas": {"about": "Of an ideal gas that is trapped at every collision, and then either leaves or takes this step, on 15 sites a nm².", "collisions_per_site_and_s_at_10_Pa": [4500.0, 4100.0, 3700.0], "log10_chance_per_collision": {"rev-vdW-DF2": [0.0, 0.0, 0.0], "r²SCAN+rVV10": [0.0, 0.0, 0.0], "optB88-vdW": [0.0, 0.0, 0.0], "RPBE": [-19.7, -17.7, -16.3], "range": [19.7, 17.7, 16.3], "range_without_RPBE": [0.0, 0.0, 0.0]}}}, "in_rev-vdW-DF2": {"apart": {"Mo((CH3)3CN)2(N(CH3)2)2*": "Mo to 2 Si; N to 1 Si (×2)"}, "along_the_path": {"before": {"eV_against_the_top_on_the_structures_mesh": -1.15, "parting_C35–H38_Å": 1.11, "bonded": "Mo to 2 Si; N to 1 Si (×2)"}, "top": {"eV_against_the_top_on_the_structures_mesh": 0.0, "parting_C35–H38_Å": 1.57, "bonded": "Mo to 1 Si; N to 1 Si (×2); H to 1 Si"}, "after": {"eV_against_the_top_on_the_structures_mesh": -1.36, "parting_C35–H38_Å": 3.37, "bonded": "Mo to 1 Si; N to 1 Si (×2); H to 1 Si"}}, "at_the_top": {"bonds_to_the_slab_Å": {"Mo1–Si(l)": [3.04], "N29–Si(l)": [1.77], "N34–Si(l)": [1.89], "H38–Si(l)": [1.78]}, "own_bonds_Å": {"C2–C6": 1.54, "C6–C7": 1.54, "C6–C11": 1.54, "Mo1–N15": 1.74, "C6–N15": 1.45, "C16–C20": 1.53, "C20–C21": 1.53, "C20–C25": 1.53, "Mo1–N29": 2.01, "C20–N29": 1.5, "Mo1–N34": 2.19, "C30–N34": 1.48, "Mo1–C35": 2.44, "N34–C35": 1.45, "Mo1–N43": 1.99, "C39–N43": 1.46, "N43–C44": 1.45}, "bader_charge_e": -1.17, "bader_charges_e": {"Mo1": 1.89, "C2": 0.03, "C6": 0.39, "C7": 0.03, "C11": 0.03, "N15": -1.02, "C16": 0.01, "C20": 0.34, "C21": 0.02, "C25": -0.01, "N29": -1.51, "C30": 0.3, "N34": -1.35, "C35": 0.1, "C39": 0.3, "N43": -1.06, "C44": 0.33}, "work_function_eV": {"the_layer_alone": 4.7, "with_it": 3.27}, "wavenumbers_cm-1": "1230i 34 41 47 58 65 70 74 75 91 108 123 130 139 147 164 182 187 196 209 217 219 224 238 256 266 271 279 283 287 293 298 309 331 341 353 365 369 386 394 472 477 487 496 513 522 539 584 638 672 777 790 848 891 896 896 898 901 915 926 930 932 985 1009 1010 1013 1016 1019 1032 1047 1093 1099 1104 1129 1133 1136 1150 1181 1193 1193 1199 1203 1213 1215 1333 1339 1340 1341 1367 1371 1373 1378 1399 1402 1411 1415 1416 1419 1423 1426 1428 1431 1433 1434 1437 1442 1443 1445 1445 1446 1459 1465 2848 2856 2891 2895 2918 2925 2931 2934 2941 2943 2948 2992 2993 2995 2999 3001 3004 3013 3014 3020 3021 3022 3027 3028 3029 3037 3042 3045 3121", "structure_Å": "Mo1 0.00 0.00 4.98; C2 2.02 0.33 8.45; H3 2.05 1.42 8.33; H4 2.23 0.09 9.51; H5 2.81 -0.12 7.84; C6 0.64 -0.21 8.05; C7 0.60 -1.74 8.19; H8 0.79 -2.04 9.23; H9 1.36 -2.21 7.55; H10 -0.39 -2.13 7.89; C11 -0.46 0.42 8.93; H12 -0.46 1.51 8.82; H13 -0.27 0.17 9.98; H14 -1.45 0.04 8.65; N15 0.40 0.15 6.67; C16 -0.49 3.28 6.04; H17 -0.03 2.55 6.72; H18 -0.86 4.13 6.64; H19 0.28 3.66 5.36; C20 -1.65 2.67 5.25; C21 -2.73 2.14 6.20; H22 -2.33 1.36 6.86; H23 -3.58 1.73 5.63; H24 -3.12 2.96 6.82; C25 -2.26 3.76 4.36; H26 -2.60 4.60 4.98; H27 -1.51 4.15 3.66; H28 -3.12 3.39 3.79; N29 -1.16 1.53 4.40; C30 2.67 -1.84 4.79; H31 2.19 -2.81 4.94; H32 3.60 -1.99 4.22; H33 2.92 -1.39 5.76; N34 1.76 -0.93 4.05; C35 2.22 0.44 4.08; H36 1.83 1.13 3.32; H37 2.57 0.84 5.04; H38 3.65 0.39 3.43; C39 -2.45 -1.53 5.44; H40 -3.15 -2.14 4.83; H41 -2.79 -0.49 5.41; H42 -2.51 -1.90 6.48; N43 -1.10 -1.66 4.91; C44 -0.75 -3.06 4.80; H45 0.26 -3.20 4.40; H46 -1.46 -3.60 4.14; H47 -0.79 -3.56 5.80; Si(l) -1.51 1.29 2.68; Si(l) 1.31 -1.52 2.32; Si(l) 4.83 -0.01 2.15"}}, "notes": ["Mo((CH3)3CN)2(N(CH3)2)2* is bound differently on the clean face (Mo to 1 Mo and 2 Si; N to 1 Si (×2)), so the two faces' values are of unlike states.", "Mo((CH3)3CN)2(N(CH3)2)2* is taken as it lands from the gas, with no full bond from its Mo to the slab. A form with one may be much lower, and may be the one in which it lands on another face.", "The two faces' tops are bound in unlike ways, so their difference includes a change of path."], "doubts": ["Some of these results are doubtful; see the notes after them."], "notes_on_the_results": {"doubts": ["Mo((CH3)3CN)2(N(CH3)2)2* moves distant atoms of the slab or the layer by up to 1.28 Å, so its energy may include a change of the face itself.", "The top moves distant atoms of the slab or the layer by up to 1.3 Å, so its energy may include a change of the face itself.", "The layer itself may not last. In rev-vdW-DF2 a structure of it in which a copy rose out of contact with the slab lay 0.45 eV lower, and was set aside.", "The clean face's top moves an atom of the slab by 0.81 Å, so it doesn't simply lie on the face as that was cut."]}, "run_times": ["a search for a fragment's layers with the learned potential PET-MAD (151 atoms): 5,990 s on 16 vCPUs (AMD EPYC).", "anneals by molecular dynamics, and relaxations with a learned potential, and not DFT, 2 runs (138 to 140 atoms): 32 to 97 s each on one shared H100.", "relaxations with a learned potential, and not DFT, 2 runs (138 to 140 atoms): 2 s each on one shared H100.", "rev-vdW-DF2 relaxation of a slab in our DFT code, 12 runs (138 to 140 atoms): 125 to 1,508 s each on 16 vCPUs (AMD EPYC, Intel Xeon).", "rev-vdW-DF2 single point on a slab in our DFT code, with a search for lower electronic states, 4 runs (138 to 185 atoms): 55 to 347 s each on 16 vCPUs (AMD EPYC).", "a search for a fragment's poses with the learned potential PET-MAD (185 atoms): 4,360 s on 16 vCPUs (AMD EPYC).", "a search for a step's saddles with the learned potential PET-MAD (185 atoms): 5,668 s on 16 vCPUs (Intel Xeon).", "rev-vdW-DF2 search for a saddle and its ends in our DFT code, with the learned potential PET-MAD choosing the steps (185 atoms): 3,928 s on 16 vCPUs (Intel Xeon).", "r²SCAN+rVV10 single point on a slab in our DFT code, with a search for lower electronic states, 2 runs (138 to 185 atoms): 369 to 730 s each on 16 vCPUs (Intel Xeon).", "optB88-vdW single point on a slab in our DFT code, with a search for lower electronic states, 2 runs (138 to 185 atoms): 61 to 333 s each on 16 vCPUs (Intel Xeon).", "RPBE single point on a slab in our DFT code, with a search for lower electronic states, 2 runs (138 to 185 atoms): 50 to 93 s each on 16 vCPUs (AMD EPYC, Intel Xeon).", "rev-vdW-DF2 force constants of an adsorbate by finite differences in our DFT code, 8 runs (185 atoms): 1,332 to 10,867 s each on 16 vCPUs (AMD EPYC, Intel Xeon)."]}